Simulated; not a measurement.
{"formula": "Sc2O3", "space_group": "Ia-3", "property": "the elastic constants, and the bulk, shear and Young's moduli", "method": {"name": "small strains, starting from the crystal as relaxed in MS2", "program": "VASP 6.6.1", "run_in": "MS2", "as_run": ["VASP strained the relaxed crystal, in MS2."], "in_general": "The cell is strained slightly along each independent direction, its atoms are relaxed, and the elastic constants are read from the stresses, in the ground state's own method and magnetic order. The moduli are Hill's means for a dense polycrystal at 0 K. They say how a perfect crystal gives at first, and nothing of when it yields or breaks. Our DFT code, VASP or ABINIT gives the forces and stresses, and our own scripts fit the constants to them. Outside our DFT code they also relax the atoms, and they correct VASP's stress for its cutoff."}, "notes": ["VASP strained the relaxed crystal, in MS2."], "structure": {"cell": {"a": 9.835}, "sites": [["Sc", "8a", 0, 0, 0], ["Sc", "24d", 0.2861, 0, 0.25], ["O", "48e", 0.0956, 0.1415, 0.6311]], "relaxed_in": "MS2", "starting_structure": "a measured one from the Crystallography Open Database"}, "values": {"bulk_modulus_in_GPa": 180, "shear_modulus_in_GPa": 85, "Young's_modulus_in_GPa": 221}, "notes_on_the_results": {"notes": ["Elastic constants in GPa (atoms relaxed under strains of about 1%): C₁₁ = 283, C₁₂ = 128, C₄₄ = 91.1.", "A polycrystal, by Hill's mean: bulk modulus 180 GPa, shear modulus 85.3 GPa, Young's modulus 221 GPa, Poisson's ratio 0.30."]}, "run_times": {"this_calculation": ["The learned potential PET-OMat, finite-difference Hessian to precondition DFT's relaxation, 3 runs (40 atoms): 14 s each on 4 vCPUs (AMD EPYC), summing to 42 s.", "VASP, MS2 relaxation in a fixed cell for the elastic constants, 2 runs (40 atoms, 4×4×4 k-mesh, 5 steps): 24 to 40 min each on 32 vCPUs.", "VASP, MS2 relaxation in a fixed cell for the elastic constants (40 atoms, 4×4×4 k-mesh, 2 steps): 10 min on 16 vCPUs (AMD EPYC).", "Together these used 37 vCPU-hours."]}}